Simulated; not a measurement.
{"formula": "SrTiO3", "space_group": "Pm-3m", "property": "a dopant's or impurity's charge states, levels and formation energy", "of": {"defect": "Cu on Sr's site"}, "series": ["Guests on Sr's site in SrTiO3 (Pm-3m)", "Cu on Sr's site in different crystals"], "results": {"r²SCAN": {"method": {"name": "r²SCAN supercell at one k-point, searched from several starting structures in PBEsol, corrected for its size, and set against HSE06's band edges, with the energies of the states that are stable or nearly so from a larger supercell of 130 atoms", "program": "VASP 6.6.1 for the supercells and the alignment of the band edges, and our DFT code for the host's permittivities, gap in HSE06 and competing phases, with our own scripts for the search, the relaxations and the size correction", "known_error": "As it's run here, against 45 measured levels of 3d metals on a site (19 in Si or Ge), this method was 0.21 eV off on average, or 17% of the gap (101% at worst), and mostly too high, where guessing mid-gap is 24% off. Any that it didn't find in the gap (8) count as at its edge. That missed our pass mark, since it often mistook the change from one guest to another. As it's run here, 30 levels of 3d metals were 0.19 eV from measured ones on average, or 22% of their mean depth, and mostly too high. Any that it didn't find in the gap (1) count as at its edge. The tests of the method as it's run here weren't blind: the calculation, and our rules for which values count, were refined after results on those cases had been seen, though nothing was fitted to them. With earlier builds and no larger supercell, a blind test passed our mark on 28 levels of Ti to Cu, nearly all in tetrahedral semiconductors, whose depths were 0.18 eV from measured ones on average (21% of the mean depth), though both in gaps of over 3.5 eV were 0.8 eV too high. Formation energies were checked only for 8 interstitial 3d metals in Si, and were 0.43 eV (16%) from measured ones on average, and mostly too low.", "formation_energies": "They are VASP's, all lowered by 0.11 eV, which is our DFT code's difference from it on single points at a charge of 0, each with its own elements. That is because VASP's PAW files here are lighter. At a charge of −1 the shifted energy still lies about 0.17 eV below our DFT code's."}, "values": {"host_band_gap_in_HSE06_eV": 3.33, "stable_charges": [1, 0, -1], "transition_levels": [{"charges": "+1/0", "above_valence_band_eV": 1.35, "below_conduction_band_eV": 1.98}, {"charges": "0/-1", "above_valence_band_eV": 2.3, "below_conduction_band_eV": 1.03}], "formation_energy_with_fermi_level_at_valence_band_top_eV": {"+1": -0.15, "0": 1.2, "-1": 3.5}, "formation_energy_with_fermi_level_in_mid_gap_eV": 1.2, "growth_for_these_energies": {"favours_the_defect": "most", "chemical_potentials_from_elements_at_0_K_eV": {"Cu": -0.47, "Sr": -6.15}, "in_equilibrium_with": ["solid CuO from the Materials Project", "solid TiO₂ from the Materials Project"]}, "unpaired_electrons": {"+1": 0, "0": 1, "-1": 0}, "capture_of_a_carrier": {"charge_before": 1, "captures": "electron", "zero_phonon_line_eV": 1.98, "relaxation_energy_eV": 1.04, "mean_phonon_energy_meV": 73, "huang_rhys_factor": 14.3, "classical_barrier_to_nonradiative_capture_eV": 0.21, "emission_peak_if_radiative_eV": 0.93, "emission_width_at_300_K_eV": 0.69}}, "bader_charges": {"method": "Bader's partition of r²SCAN's density in our DFT code, on VASP's structures and spins, in units of e. They are usually much smaller than formal charges.", "by_the_cell's_charge": {"+1": {"guest": 1.26, "atom_that_it_replaces": 1.63, "nearest_neighbours": [{"element": "O", "count": 4, "mean_charge": -1.19, "in_the_perfect_crystal": -1.32}]}, "0": {"guest": 1.12, "atom_that_it_replaces": 1.63, "nearest_neighbours": [{"element": "O", "count": 4, "mean_charge": -1.28, "in_the_perfect_crystal": -1.32}]}, "−1": {"guest": 0.76, "atom_that_it_replaces": 1.63, "nearest_neighbours": [{"element": "O", "count": 3, "mean_charge": -1.31, "in_the_perfect_crystal": -1.32}]}}}, "second_code": {"method": "Our DFT code repeated the stable states in r²SCAN as single points on VASP's structures and spins, with its own PAW files and its own energies of the elements. It then searched each for a lower electronic state, with the spin free and the atoms held. The structures, the band edges, any change in a larger supercell and any hydrogen-like estimate are taken from the first calculation, so those aren't checked.", "levels_above_valence_band": {"(+1/0)": {"VASP_eV": 1.35, "dft_eV": 1.45, "difference_as_percent_of_the_gap": 2.7}, "(0/−1)": {"VASP_eV": 2.3, "dft_eV": 2.46, "difference_as_percent_of_the_gap": 5.0}}, "formation_energy_from_the_elements_in_mid_gap": {"VASP_eV": 7.0, "dft_eV": 6.88, "difference_as_percent": -1.6}, "search_by_charge": {"+1": "It found no state more than 0.05 eV lower.", "0": "It found no state more than 0.05 eV lower.", "−1": "It found no state more than 0.05 eV lower."}}, "g0w0": {"method": "Our DFT code ran G₀W₀ from r²SCAN, without spin–orbit coupling, on the host's own cell, with a k-mesh of 4×4×4, and on the defect's closed shells, with the supercell's 60 sites and one k-point. A closed shell's quasiparticle gives the level with the atoms held, and our own code corrects that for the cell's size, taking its charge as a point. VASP's energy of the relaxation that follows is added where an electron leaves, and subtracted where one arrives. A level that takes several electrons at once is the mean of its steps. These levels weren't converged in the cell's size or checked against measurements, and a d or f level can depend strongly on the functional from which G₀W₀ starts.", "host's_gap_eV": 3.41, "levels": {"(+1/0)": {"r²SCAN's_level_as_percent_of_HSE06's_gap": 41, "G₀W₀'s_level_above_its_valence_band_eV": 1.06, "as_percent_of_its_gap": 31, "steps": [{"from_charge": 1, "to_charge": 0, "G₀W₀'s_level_with_the_atoms_held_eV": 1.99, "r²SCAN's_relaxation_energy_eV": 1.04, "change_in_a_larger_supercell_eV": 0.12}]}, "(0/−1)": {"r²SCAN's_level_as_percent_of_HSE06's_gap": 69, "doubt": "Our DFT code warned of this quasiparticle, or it mixes several of r²SCAN's orbitals.", "G₀W₀'s_level_above_its_valence_band_eV": 2.69, "as_percent_of_its_gap": 79, "steps": [{"from_charge": -1, "to_charge": 0, "G₀W₀'s_level_with_the_atoms_held_eV": 1.39, "r²SCAN's_relaxation_energy_eV": 1.29}]}}}}, "HSE06": {"method": {"name": "HSE06 supercell at one k-point, with the atoms relaxed from where r²SCAN left them after a search in PBEsol, and corrected for its size, with r²SCAN's changes of energy in a larger supercell of 130 atoms", "program": "Our DFT code, after the semilocal runs in VASP 6.6.1, with our own scripts for the search, the relaxations and the size correction", "known_error": "As it's run here, against 45 measured levels of 3d metals on a site (19 in Si or Ge), this method was 0.18 eV off on average, or 16% of the gap (101% at worst), where guessing mid-gap is 24% off. Any that it didn't find in the gap (7) count as at its edge. That missed our pass mark, since it often mistook the change from one guest to another. As it's run here, 30 levels of 3d metals were 0.18 eV from measured ones on average, or 21% of their mean depth. Any that it didn't find in the gap (5) count as at its edge. The tests of the method as it's run here weren't blind: the calculation, and our rules for which values count, were refined after results on those cases had been seen, though nothing was fitted to them."}, "values": {"host_band_gap_eV": 3.33, "stable_charges": [1, 0, -1], "transition_levels": [{"charges": "+1/0", "above_valence_band_eV": 1.02, "below_conduction_band_eV": 2.31}, {"charges": "0/-1", "above_valence_band_eV": 2.54, "below_conduction_band_eV": 0.79}], "capture_of_a_carrier": {"charge_before": 1, "captures": "electron", "zero_phonon_line_eV": 2.31, "relaxation_energy_eV": 1.24, "mean_phonon_energy_meV": 75, "huang_rhys_factor": 16.4, "classical_barrier_to_nonradiative_capture_eV": 0.23, "emission_peak_if_radiative_eV": 1.08, "emission_width_at_300_K_eV": 0.76}}}, "DD-RSH-CAM": {"method": {"name": "DD-RSH-CAM supercell at one k-point, with the atoms relaxed from where r²SCAN left them after a search in PBEsol, and corrected for its size, with r²SCAN's changes of energy in a larger supercell of 130 atoms", "program": "Our DFT code, after the semilocal runs in VASP 6.6.1, with our own scripts for the search, the relaxations and the size correction", "known_error": "As it's run here, against 42 measured levels of 3d metals on a site (19 in Si or Ge), this method was 0.23 eV off on average, or 19% of the gap (89% at worst), where guessing mid-gap is 24% off. Any that it didn't find in the gap (7) count as at its edge. That missed our pass mark, since it often mistook the change from one guest to another. It gave no value for 3 more. As it's run here, 27 levels of 3d metals were 0.44 eV from measured ones on average, or 51% of their mean depth. We count that as a miss. Any that it didn't find in the gap (7) count as at its edge. It gave no value for 3 more, which may be the harder ones. The tests of the method as it's run here weren't blind: the calculation, and our rules for which values count, were refined after results on those cases had been seen, though nothing was fitted to them."}, "values": {"host_band_gap_eV": 4.27, "stable_charges": [1, 0, -1], "transition_levels": [{"charges": "+1/0", "above_valence_band_eV": 0.62, "below_conduction_band_eV": 3.64}, {"charges": "0/-1", "above_valence_band_eV": 3.7, "below_conduction_band_eV": 0.57}], "capture_of_a_carrier": {"charge_before": 1, "captures": "electron", "zero_phonon_line_eV": 3.64, "relaxation_energy_eV": 1.5, "mean_phonon_energy_meV": 79, "huang_rhys_factor": 19.0, "classical_barrier_to_nonradiative_capture_eV": 0.76, "emission_peak_if_radiative_eV": 2.14, "emission_width_at_300_K_eV": 0.85}}}}, "agreement": "The functionals r²SCAN, HSE06 and DD-RSH-CAM agree that this defect can turn positive (a donor level) or negative (an acceptor level), and that it is stable at a charge of +1, 0 and −1. A level counts here however deep it is, and needn't dope the crystal. Of the levels that can be compared, (+1/0) differs most: r²SCAN, HSE06 and DD-RSH-CAM put it 41%, 31% and 15% of the way up their gaps, and differ by 26% of the gap. These results aren't independent: the hybrids start from r²SCAN's structures and spins, or from each other's, and try no other charge, and r²SCAN takes HSE06's band edges.", "formation_energy_from_the_elements_in_mid_gap": {"about": "The guest comes from its element at 0 K, and any atom that it replaces returns to its own, so no compound limits their chemical potentials. The Fermi level is in the middle of HSE06's gap, and each method has its own lowest charge there. The elements have r²SCAN's structures and magnetic orders in each method, but for weak moments and moves worth under 0.05 eV, and any change that r²SCAN found in a larger supercell is added in each. Unless it's noted otherwise, the r²SCAN and rev-vdW-DF2 values are VASP's, shifted by our DFT code's difference from it on single points in r²SCAN. The HSE06 value comes from the same code and supercells as its levels, with no dispersion forces. The rev-vdW-DF2 value comes from single points in VASP on r²SCAN's structures and spins, at each charge within 0.5 eV of the lowest in r²SCAN. HSE06's and rev-vdW-DF2's formation energies haven't been checked against measurements.", "r²SCAN": {"program": "VASP, shifted towards our DFT code", "charge": 0, "energy_eV": 6.88}, "HSE06": {"program": "our DFT code", "charge": 0, "energy_eV": 6.25, "by_charge_with_fermi_level_at_valence_band_top_eV": {"+1": 5.24, "0": 6.25, "−1": 8.8}}, "rev-vdW-DF2": {"program": "VASP, shifted towards our DFT code", "charge": 0, "energy_eV": 7.0}, "agreement": {"on_the_sign": "they agree", "spread_eV": 0.75, "spread_as_percent_of_the_mean_size": 11}}, "explaining_quantities": {"about": "These are for the first supercell, and the charges that came out stable, except those whose energy is only an estimate. Each functional relaxes from the last one's structure, and stops once it's predicted to gain under 8 meV more (16 in r²SCAN, after its first step), so distances may be a few hundredths of an Å off its own minimum, or still the last one's. One k-point can split bonds that should be equal, by as much as 6% for a soft centre in a narrow gap, and so a splitting of that size doesn't show a real distortion. A guest's move off its site may be false too. Orbitals are Kohn–Sham ones at the supercell's one k-point, which misses the band edges, and count from that functional's own valence-band top with no correction for the cell's charge, so they aren't transition levels. The nearest atoms needn't all be bonded.", "host_band_edges_on_r²SCAN's_structure_with_the_mean_potentials_aligned": {"r²SCAN": {"valence_band_top_eV": 0.0, "conduction_band_bottom_eV": 2.24}, "HSE06": {"valence_band_top_eV": -0.7, "conduction_band_bottom_eV": 2.63}}, "r²SCAN": {"moments_and_shares": "within VASP's atomic spheres", "nearest_atoms_of_the_replaced_atom_Å": {"O": [2.76, 2.76, 2.76, 2.76, 2.76, 2.76, 2.76, 2.76, 2.76, 2.76, 2.76, 2.76]}, "by_charge": {"+1": {"nearest_atoms_Å": {"O": [1.84, 1.84, 1.84, 1.85, 3.24, 3.25, 3.26], "Sr": [2.81], "Ti": [2.9, 2.91, 2.92, 2.92]}, "guest_off_its_site_Å": 1.41, "largest_move_of_a_host_atom_Å": 0.31, "the_cell's_moment_μB": 0, "highest_filled_orbital": {"eV": -0.29, "percent_on_the_guest": 1}, "lowest_empty_orbital": {"eV": 0.88, "percent_on_the_guest": 46}}, "0": {"nearest_atoms_Å": {"O": [1.95, 1.96, 1.97, 1.97, 3.17, 3.18, 3.19], "Sr": [2.88], "Ti": [2.9, 2.9, 2.91, 2.92]}, "guest_off_its_site_Å": 1.3, "largest_move_of_a_host_atom_Å": 0.27, "the_cell's_moment_μB": 1, "moment_on_the_guest_μB": 0.58, "highest_filled_orbital": {"eV": 0.31, "percent_on_the_guest": 38}, "lowest_empty_orbital": {"eV": 1.97, "percent_on_the_guest": 64}}, "-1": {"nearest_atoms_Å": {"O": [1.98, 1.99, 2.33, 2.55, 2.96, 2.98, 3.03, 3.07], "Ti": [2.9, 2.91, 3.01, 3.02]}, "guest_off_its_site_Å": 0.93, "largest_move_of_a_host_atom_Å": 0.27, "the_cell's_moment_μB": 0, "highest_filled_orbital": {"eV": 1.35, "percent_on_the_guest": 80}, "lowest_empty_orbital": {"eV": 2.61, "percent_on_the_guest": 0}}}}, "HSE06": {"moments_and_shares": "Hirshfeld's and Voronoi's, in our DFT code", "nearest_atoms_of_the_replaced_atom_Å": {"O": [2.76, 2.76, 2.76, 2.76, 2.76, 2.76, 2.76, 2.76, 2.76, 2.76, 2.76, 2.76]}, "by_charge": {"+1": {"nearest_atoms_Å": {"O": [1.82, 1.82, 1.83, 1.83, 3.27, 3.29, 3.29], "Sr": [2.78], "Ti": [2.9, 2.91, 2.92, 2.92]}, "guest_off_its_site_Å": 1.49, "largest_move_of_a_host_atom_Å": 0.37, "the_cell's_moment_μB": 0, "highest_filled_orbital": {"eV": -0.36, "percent_on_the_guest": 0}, "lowest_empty_orbital": {"eV": 2.27, "percent_on_the_guest": 43}}, "0": {"nearest_atoms_Å": {"O": [1.95, 1.96, 1.96, 1.96, 3.19, 3.19, 3.21], "Sr": [2.85], "Ti": [2.9, 2.91, 2.91, 2.92]}, "guest_off_its_site_Å": 1.34, "largest_move_of_a_host_atom_Å": 0.29, "the_cell's_moment_μB": 1, "moment_on_the_guest_μB": 0.67, "highest_filled_orbital": {"eV": -0.03, "percent_on_the_guest": 17}, "lowest_empty_orbital": {"eV": 3.8, "percent_on_the_guest": 60}}, "-1": {"nearest_atoms_Å": {"O": [2.12, 2.12, 2.35, 2.53, 2.9, 2.92, 2.97, 3.0], "Ti": [2.98, 2.98, 3.04, 3.06]}, "guest_off_its_site_Å": 0.79, "largest_move_of_a_host_atom_Å": 0.19, "the_cell's_moment_μB": 0, "highest_filled_orbital": {"eV": 0.96, "percent_on_the_guest": 73}, "lowest_empty_orbital": {"eV": 3.77, "percent_on_the_guest": 0}}}}, "DD-RSH-CAM": {"moments_and_shares": "Hirshfeld's and Voronoi's, in our DFT code", "nearest_atoms_of_the_replaced_atom_Å": {"O": [2.76, 2.76, 2.76, 2.76, 2.76, 2.76, 2.76, 2.76, 2.76, 2.76, 2.76, 2.76]}, "by_charge": {"+1": {"nearest_atoms_Å": {"O": [1.8, 1.8, 1.81, 1.81, 3.27, 3.29, 3.29], "Sr": [2.78], "Ti": [2.9, 2.91, 2.91, 2.92]}, "guest_off_its_site_Å": 1.5, "largest_move_of_a_host_atom_Å": 0.38, "the_cell's_moment_μB": 0, "highest_filled_orbital": {"eV": -0.37, "percent_on_the_guest": 0}, "lowest_empty_orbital": {"eV": 3.61, "percent_on_the_guest": 48}}, "0": {"nearest_atoms_Å": {"O": [1.95, 1.96, 1.96, 1.96, 3.18, 3.18, 3.19], "Sr": [2.87], "Ti": [2.9, 2.91, 2.92, 2.92]}, "guest_off_its_site_Å": 1.33, "largest_move_of_a_host_atom_Å": 0.29, "the_cell's_moment_μB": 1, "moment_on_the_guest_μB": 0.81, "highest_filled_orbital": {"eV": -0.27, "percent_on_the_guest": 2}, "lowest_empty_orbital": {"eV": 4.76, "percent_on_the_guest": 0}}, "-1": {"nearest_atoms_Å": {"O": [2.22, 2.22, 2.36, 2.48, 2.89, 2.9, 2.94, 2.96], "Ti": [3.02, 3.02, 3.05, 3.06]}, "guest_off_its_site_Å": 0.72, "largest_move_of_a_host_atom_Å": 0.14, "the_cell's_moment_μB": 0, "highest_filled_orbital": {"eV": 0.27, "percent_on_the_guest": 52}, "lowest_empty_orbital": {"eV": 4.71, "percent_on_the_guest": 0}}}}}, "structure": {"host": {"relaxed_in": "r²SCAN", "relaxed_by": "our DFT code", "cell": {"a": 3.907}, "sites": [["Sr", "1a", 0, 0, 0], ["Ti", "1b", 0.5, 0.5, 0.5], ["O", "3c", 0, 0.5, 0.5]], "starting_structure": "a measured one from the Crystallography Open Database"}, "defect_in_r²SCAN": {"supercell_vectors_Å": [[3.907, 7.813, 3.907], [3.907, 3.907, -7.813], [-3.907, 7.813, -3.907]], "the_16_nearest_atoms_from_the_guest_by_charge_Å": {"+1": [["O", -0.35, 0.0, -1.81], ["O", -0.35, -1.81, 0.0], ["O", -0.35, 0.0, 1.81], ["O", -0.34, 1.81, 0.0], ["Sr", -2.81, 0.0, 0.0], ["Ti", -0.59, 2.01, 2.0], ["Ti", -0.59, -2.02, -2.01], ["Ti", -0.58, -2.01, 2.03], ["Ti", -0.58, 2.02, -2.03], ["O", 1.43, -2.04, -2.07], ["O", 1.45, -2.06, 2.06], ["O", 1.45, 2.06, -2.07], ["O", 1.44, 2.07, 2.08], ["O", -2.45, 1.9, 1.88], ["O", -2.47, -1.9, -1.87], ["O", -2.45, 1.9, -1.9]], "0": [["O", -0.51, 0.01, -1.89], ["O", -0.52, -1.89, 0.01], ["O", -0.53, 0.01, 1.89], ["O", -0.51, 1.9, 0.01], ["Sr", -2.88, 0.01, 0.0], ["Ti", -0.69, 2.0, 1.99], ["Ti", -0.69, -2.0, -1.99], ["Ti", -0.68, -1.99, 2.01], ["Ti", -0.68, 2.01, -2.0], ["O", 1.33, -2.03, -2.04], ["O", 1.34, -2.02, 2.06], ["O", 1.34, 2.06, -2.04], ["O", 1.33, 2.04, 2.07], ["O", -2.58, -1.89, -1.88], ["O", -2.57, 1.91, -1.9], ["O", -2.56, 1.94, 1.91]], "-1": [["O", -0.11, 0.92, -1.75], ["O", -0.11, 0.95, 1.74], ["O", 2.11, 0.98, -0.01], ["O", -2.31, 1.1, 0.0], ["Ti", 1.89, 1.01, -1.96], ["Ti", 1.88, 1.05, 1.95], ["O", 1.91, -0.93, 2.06], ["O", 1.92, -0.94, -2.07], ["Ti", -2.08, 1.01, 1.92], ["Ti", -2.06, 1.03, -1.95], ["O", -2.13, -0.94, 1.95], ["O", -2.17, -0.94, -1.95], ["Sr", -0.09, 3.08, -0.01], ["O", 1.75, -2.87, 0.0], ["O", -1.98, -3.0, -0.01], ["O", -0.11, -2.91, -2.13]]}}}, "notes": {"on all the methods": ["The perfect crystal gains by a distortion that a defect or a carrier set off in another calculation, so it is probably unstable at 0 K. These numbers count from the undistorted form, and a state whose cell has taken up that distortion comes out too low.", "Charges from +1 to −3 were calculated, in a supercell of 60 atoms whose images lie 9.6 Å apart. There, at one mean-value k-point, away from Γ, VASP relaxed 49 defect structures with PBEsol, and then, with r²SCAN, the best at each charge that the defect held. A relaxation stops, often at its first step in the second functional, once it is predicted to gain under 4 meV more in the first or 8 meV in the second (16 after its first step), and that gain is counted. One that runs out of steps may have up to 50 meV left. The size correction (after Kumagai and Oba) uses a static permittivity taken as over 200. In our DFT code's perturbation theory with r²SCAN a polar vibration is imaginary, at 91i cm⁻¹, so the crystal has no static permittivity of its own, and that vibration is taken as real and very soft. Of the structures in PBEsol, 28 began from random distortions, at charges of +1, 0 and −1. Where PBEsol left other forms near the best there, the lowest few were relaxed in r²SCAN too. Last, four in PBEsol began from the best structure of a nearby charge. That stage found no clearly lower state that is counted. Since the first supercell's size can decide between close structures, three more of them, at a charge of −1, were relaxed in r²SCAN in a larger one too. No clearly lower state came of that.", "Only the nearest neighbours are listed, so longer bonds may be left out.", "Every value leaves out spin–orbit coupling, which in r²SCAN narrows the host's gap by 0.02 eV (1%).", "The host was relaxed with its symmetry kept. On a coarser k-mesh that both codes took, VASP's gap with the supercell's PAW files differs from our DFT code's in HSE06 by −0.077 eV (−2.3%), and in DD-RSH-CAM by −0.089 eV (−2.1%). The conduction-band bottom is set by our DFT code's gap, so depths below it from VASP's cells would change by as much against VASP's own.", "DD-RSH-CAM's share of exact exchange comes from the electronic permittivity in r²SCAN, and wasn't made self-consistent. Fitted to the screening in the random-phase approximation on r²SCAN's bands, its inverse range is 1.43 Å⁻¹.", "The search can still miss a lower structure. In 91 settled defects of a random sample, twelve further random starting structures at each charge that they held lowered the least energy at some Fermi level by over 0.1 eV in 11, in r²SCAN's first supercell. The median of those falls was 0.4 eV (17% of the gap), and the largest 1.9 eV. Counting unstable charges too, 27 of 424 states fell by over 0.1 eV. This record's values include no such further random structures.", "To scale any error here, 0.1 eV is 3% of this crystal's gap in HSE06. The tests and other runs of ours that the methods' notes cite mostly used earlier builds of the programs."], "on r²SCAN": ["Aligned by the mean electrostatic potential, HSE06's valence-band top lies 0.70 eV below r²SCAN's, and its conduction-band bottom 0.39 eV above r²SCAN's, whose gap is 2.24 eV with the supercell's settings. Unless it is said below, a deep level stays put while those edges move, so its depth changes by that edge's shift.", "With r²SCAN, VASP also relaxed the states that are stable or nearly so in a larger supercell, of 130 atoms whose images lie 12.4 Å apart, and corrected them likewise. That changed their energies by −0.16 eV at +1, −0.04 eV at 0 and −0.04 eV at −1. The results include those changes, while the structures and the relaxation that follows a capture are the first cell's. Any other charge takes the change of the nearest one that was repeated. Counting from the valence-band top, the first cell alone gave (+1/0) at 1.23 eV; (0/−1) at 2.30 eV. A still larger cell might move (+1/0) by up to as much again, either way.", "At a charge of −1, it has 5 O at 1.98 to 2.96 Å, where Sr had 12 O at 2.76 Å (of which 7 O are now 2.98 to 3.62 Å away), and lies 0.9 Å off the site. At a charge of 0, with one unpaired electron and 57% of the atoms' spin on one Cu, it has 4 O at 1.96 Å, where Sr had 12 O at 2.76 Å (of which 8 O are now 3.17 to 3.88 Å away), and lies 1.3 Å off the site. At a charge of +1, it has 4 O at 1.84 Å, where Sr had 12 O at 2.76 Å (of which 8 O are now 3.24 to 3.96 Å away), and lies 1.4 Å off the site.", "At a charge of +1 the defect can capture an electron from the conduction-band bottom, which frees 1.98 eV. The atoms then move, by 1.6 amu^½ Å in mass-weighted distance, and give 1.04 eV to phonons, so the emission peaks at 0.93 eV. Of that relaxation, 0.38 eV is the correction for the cell's size, mostly for the ions' polarisation beyond it. The motion and its forces are only those within the cell. By the forces that set off that motion, the phonons' mean energy is 73 meV, and so the Huang–Rhys factor is 14. That makes the band 0.65 eV wide at half its height in the cold, and 0.69 eV at 300 K. The two states' parabolas cross 0.21 eV up, which is the classical barrier to capture without light. Any error in HSE06's gap passes into these energies. Stiff modes rule the phonons' mean energy, so the Huang–Rhys factor is a lower bound. This isn't the light of a transition within Cu's own d or f shells, which wasn't calculated. In our tests of an earlier version of this method in GaN, emission peaks were 0.15 to 0.9 eV too low, or 4 to 26% of its gap.", "Where Cu has a partly filled d or f shell, its levels are less sure, since r²SCAN misplaces such a shell.", "O₂ is taken as no richer than at 1000 K and 1 bar, and all else is at 0 K. With the Fermi level less than 0.15 eV above the valence-band top its energy is below zero, so it would form until it had pushed the Fermi level back.", "In such a compound of Ti, HSE06's gap may be too wide as well as too narrow, and the levels' depths err with it. The edges' error also passes into the formation energies of charged states, and of those with a shallow or localised carrier.", "The chemical potentials rest on energies at 0 K in r²SCAN, by our DFT code, of the elements, the host and any competing phases, each relaxed within its symmetry and searched for lower magnetic states in small cells. Those phases were picked from lists of known and predicted crystals by earlier calculations and learned potentials' estimates, so one may have been missed. Unmeasured cells that seem to be only the host with a little of the guest weren't counted.", "The formation energy depends only on the difference between the two chemical potentials, and other pairs may give the same."], "on HSE06": ["Our DFT code then relaxed the perfect cell and three of the defect's structures in HSE06, on the same lattice. The perfect cell's atoms hardly moved. The valence-band top is the perfect cell's highest level, moved by HSE06's step from its k-point to the true top, and the gap of 3.3 eV is HSE06's by our DFT code.", "At each structure's end our DFT code searched for a lower electronic state, with the net spin free. The atoms were held in that search, so it can miss a state that is lower only once they have moved. For the states that count it found none more than 0.03 eV lower.", "With r²SCAN, VASP also relaxed the states that are stable or nearly so in a larger supercell, of 130 atoms whose images lie 12.4 Å apart, and corrected them likewise. That changed their energies by −0.16 eV at +1, −0.04 eV at 0 and −0.04 eV at −1. HSE06 wasn't run in that cell, and its energies at those charges are given the same changes. A still larger cell might move a level by up to as much again, either way. Any other charge takes the change of the nearest one that was repeated.", "As the Fermi level rises through the gap, the defect's charge goes from +1 to 0, then −1. (+1/0) lies 1.02 eV above the valence-band top and 2.31 eV below the conduction-band bottom. (0/−1) lies 2.54 eV above the valence-band top and 0.79 eV below the conduction-band bottom.", "Counting from the valence-band top, the study from r²SCAN's energies, in the same gap, has (+1/0) at 1.36 eV; (0/−1) at 2.30 eV.", "At a charge of −1, it has 6 O at 2.12 to 2.92 Å, where Sr had 12 O at 2.76 Å (of which 6 O are now 2.97 to 3.49 Å away), and lies 0.8 Å off the site. At a charge of 0, with one unpaired electron and 65% of the atoms' spin on one Cu, it has 4 O at 1.96 Å, where Sr had 12 O at 2.76 Å (of which 8 O are now 3.19 to 3.91 Å away), and lies 1.3 Å off the site. At a charge of +1, it has 4 O at 1.82 Å, where Sr had 12 O at 2.76 Å (of which 8 O are now 3.27 to 4.03 Å away), and lies 1.5 Å off the site.", "The defect's own relaxation in HSE06 gained 0.09 eV at +1, 0.07 eV at 0 and 0.10 eV at −1.", "At a charge of +1 the defect can capture an electron from the conduction-band bottom, which frees 2.31 eV. The atoms then move, by 1.9 amu^½ Å in mass-weighted distance, and give 1.24 eV to phonons, so the emission peaks at 1.08 eV. Of that relaxation, 0.40 eV is the correction for the cell's size, mostly for the ions' polarisation beyond it. The motion and its forces are only those within the cell. By the forces that set off that motion, the phonons' mean energy is 75 meV, and so the Huang–Rhys factor is 16. That makes the band 0.72 eV wide at half its height in the cold, and 0.76 eV at 300 K. The two states' parabolas cross 0.23 eV up, which is the classical barrier to capture without light. Any error in HSE06's gap passes into these energies. Stiff modes rule the phonons' mean energy, so the Huang–Rhys factor is a lower bound. This isn't the light of a transition within Cu's own d or f shells, which wasn't calculated. This hybrid's light, as it's calculated here, wasn't checked against measurement.", "Where Cu has a partly filled d or f shell, its levels are less sure, since its starting structures and spins come from semilocal functionals, and a hybrid too can misplace such a shell.", "In such a compound of Ti, HSE06's gap may be too wide as well as too narrow, and the levels' depths err with it."], "on DD-RSH-CAM": ["Our DFT code then relaxed the perfect cell and three of the defect's structures in DD-RSH-CAM, on the same lattice. The perfect cell's atoms hardly moved. The valence-band top is the perfect cell's highest level, moved by DD-RSH-CAM's step from its k-point to the true top, and the gap of 4.3 eV is DD-RSH-CAM's by our DFT code. DD-RSH-CAM's share of exact exchange falls from 100% at short range to 18% at long range, which is the inverse of the crystal's electronic permittivity, and is half way between at 0.3 Å. Where a band edge is made of d levels whose shell isn't full, DD-RSH-CAM's gap can be far too wide: by 1 to 3 eV in the monoxides from MnO to NiO (Liu et al., 2020, J. Phys.: Condens. Matter 32, 015502). In our tests it is 0.7 eV too wide in TiO₂, whose shell is empty, and in LiCoO₂, whose cobalt has no moment, it is 6.5 eV where HSE06 gives 4.2.", "At each structure's end our DFT code searched for a lower electronic state, with the net spin free. The atoms were held in that search, so it can miss a state that is lower only once they have moved. For the states that count it found none more than 0.03 eV lower.", "With r²SCAN, VASP also relaxed the states that are stable or nearly so in a larger supercell, of 130 atoms whose images lie 12.4 Å apart, and corrected them likewise. That changed their energies by −0.16 eV at +1, −0.04 eV at 0 and −0.04 eV at −1. DD-RSH-CAM wasn't run in that cell, and its energies at those charges are given the same changes. A still larger cell might move a level by up to as much again, either way. Any other charge takes the change of the nearest one that was repeated.", "As the Fermi level rises through the gap, the defect's charge goes from +1 to 0, then −1. (+1/0) lies 0.62 eV above the valence-band top and 3.64 eV below the conduction-band bottom. (0/−1) lies 3.70 eV above the valence-band top and 0.57 eV below the conduction-band bottom.", "Counting from the valence-band top, the study from r²SCAN's energies, in HSE06's gap of 3.3 eV, has (+1/0) at 1.36 eV; (0/−1) at 2.30 eV. That puts (+1/0) 1.98 eV and (0/−1) 1.03 eV below HSE06's conduction-band bottom.", "At a charge of −1, it has 8 O at 2.22 to 2.96 Å, where Sr had 12 O at 2.76 Å (of which 4 O are now 3.30 to 3.43 Å away), and lies 0.7 Å off the site. At a charge of 0, with one unpaired electron and 79% of the atoms' spin on one Cu, it has 4 O at 1.96 Å, where Sr had 12 O at 2.76 Å (of which 8 O are now 3.18 to 3.89 Å away), and lies 1.3 Å off the site. At a charge of +1, it has 4 O at 1.80 Å, where Sr had 12 O at 2.76 Å (of which 8 O are now 3.27 to 4.04 Å away), and lies 1.5 Å off the site.", "The defect's own relaxation in DD-RSH-CAM gained 0.14 eV at +1, 0.06 eV at 0 and 0.24 eV at −1.", "At a charge of +1 the defect can capture an electron from the conduction-band bottom, which frees 3.64 eV. The atoms then move, by 2.1 amu^½ Å in mass-weighted distance, and give 1.50 eV to phonons, so the emission peaks at 2.14 eV. Of that relaxation, 0.41 eV is the correction for the cell's size, mostly for the ions' polarisation beyond it. The motion and its forces are only those within the cell. By the forces that set off that motion, the phonons' mean energy is 79 meV, and so the Huang–Rhys factor is 19. That makes the band 0.81 eV wide at half its height in the cold, and 0.85 eV at 300 K. The two states' parabolas cross 0.76 eV up, which is the classical barrier to capture without light. Any error in DD-RSH-CAM's gap passes into these energies. Stiff modes rule the phonons' mean energy, so the Huang–Rhys factor is a lower bound. This isn't the light of a transition within Cu's own d or f shells, which wasn't calculated. This hybrid's light, as it's calculated here, wasn't checked against measurement.", "Where Cu has a partly filled d or f shell, its levels are less sure, since its starting structures and spins come from semilocal functionals, and a hybrid too can misplace such a shell."]}, "run_times": ["HSE06 single point, with a search for lower states, in our DFT code, 2 runs (60 atoms): 207 to 218 s each on 8 vCPUs (AMD EPYC).", "HSE06 relaxation, with a search for lower states, in our DFT code, 4 runs (60 atoms): 83 to 1,360 s each on 8 vCPUs (AMD EPYC, Intel Xeon).", "HSE06 band edges of the host in our DFT code (5 atoms): 6 s on 16 vCPUs (AMD EPYC).", "DD-RSH-CAM single point, with a search for lower states, in our DFT code, 2 runs (60 atoms): 341 to 386 s each on 8 vCPUs (AMD EPYC).", "DD-RSH-CAM relaxation, with a search for lower states, in our DFT code, 5 runs (60 atoms): 120 to 2,634 s each on 8 vCPUs (AMD EPYC, Intel Xeon).", "DD-RSH-CAM band edges of the host in our DFT code (5 atoms): 7 s on 16 vCPUs (AMD EPYC).", "HSE06 single point of a reference in our DFT code, 2 runs (1 atoms): 17 to 38 s each on 8 vCPUs (AMD EPYC).", "r²SCAN single point, with a search for lower states, in our DFT code, 4 runs (60 atoms): 43 to 227 s each on 8 vCPUs (AMD EPYC, Intel Xeon).", "r²SCAN single point of a reference in our DFT code, 2 runs (1 atoms): 3 to 4 s each on 8 vCPUs (AMD EPYC).", "G₀W₀ of the host in our DFT code (5 atoms): 16 s on 16 vCPUs (Intel Xeon).", "G₀W₀ of a doped supercell in our DFT code, 2 runs (60 atoms): 51 to 52 s each on 16 vCPUs (Intel Xeon)."]}